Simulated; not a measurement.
{"film": "amorphous Sn–Zn oxide (Sn:Zn = 1:2)", "defect": "one added H", "series": "Added H atoms in amorphous Sn–Zn oxide (Sn:Zn = 1:2), from site to site", "method": "Plane-wave PAW DFT in our DFT code, at the one k-point (¼, ¼, ¼) and at the film's own fixed lattice. r²SCAN found the structures, with the middle of a smooth cutoff at 330 eV in the searches and then at 540 eV. HSE06, DD-PBE0 and HISS are single points at those structures, at 510 eV. DD-PBE0 has 1/ε∞ = 0.269 of exact exchange, by the film's calculated ε∞, and HISS is a double range-separated hybrid. An even number of electrons was relaxed without spin, and then tested for a lower magnetic state in r²SCAN, but in the hybrids only at saddles with a narrow gap. \"HSE06, relaxed\" is no single point, but has each structure converged again in HSE06. At each charge DFT relaxed starting structures about the site, and for a full shell that stayed there a learned potential proposed more. The lowest form at the site was taken, which needn't be the lowest in the cell. Where hops were searched, it then settled, step by step, into any lower minimum that it reaches with its electrons kept, either over less than 0.2 eV or, if that minimum is no hop away, by a way no higher than its lowest hop. Values are for the settled form unless they say otherwise. H was searched throughout one sphere, of radius 3.5 Å about an O, so its forms lie at different places. At +1 it's a hydroxyl. At −1 it was searched as H⁻ on metal, and separately as a hydroxyl beside two electrons that metals trap within 4.2 Å of the H, and a level takes the lower of those in each method unless it says otherwise. That second search mostly began by drawing two metals together as the O between them made way, or by making room for a lone pair on any Sn, Sb or Ge. It had no learned potential, hops or settling, so how fast its form arises is unknown, and charge 0 wasn't started from it. A hop moves an O or H by over 1.5 Å to another site, or changes what an H is bonded to. It keeps any trapped electrons at every minimum and saddle on its way, and in r²SCAN has a barrier back of at least 0.15 eV. Its barrier is r²SCAN's highest saddle over the start, with no zero-point energy or correction for images. Where it has several, those within 0.1 eV of that one were tested too, and some lower ones, as where its prefactor is large. Its rate adds the waiting time over any of them that lengthens the wait by a quarter or more in some method. An untested one may still be the slowest. A rate is along that one way, and counts no time in any minimum but the start. A hop's end may fall further. A single hop may be undone, so these aren't the activation energies of diffusion. Climbing-image nudged elastic bands (NEBs) ran towards the likeliest neighbouring minima. A saddle was sought at each hump, and any that converged was relaxed down both sides, until saddles, or NEBs with no hump, joined the two ends, or a few rounds had run. The lowest hops found are given, with each sort of end in turn. Rates are from harmonic transition-state theory with quantum modes and no thermal expansion, times Skodje and Truhlar's tunnelling factor for a parabolic barrier. A prefactor is one saddle's rate divided by exp(−barrier/kT), so it includes the zero-point energy, which the barrier leaves out. Every method's rate has r²SCAN's prefactor, in which any other mode within 15 cm⁻¹ of zero counts as 15. The modes are the whole cell's, at the lower cutoff. Structures and charges are r²SCAN's. A metal counts as bonded to O and to H within 2.6 and 2.35 Å for Sn and 2.5 and 2.25 Å for Zn. A bond to O is broken or made if it passes that by 0.15 Å on both sides. Coordinates are in Å from the O, the vacant site, the H or the middle of two H.", "film's_making": "The film is modelled by 6 cubic and periodic cells of 154 atoms, with no surface and no hydrogen of their own. They're fully oxidised (Sn at +4, Zn at +2), so no cation dopes them, and they have no carriers. A learned potential cooled each from a melt, at 30 K/ps from 1,900 to 700 K, at no pressure. Its cations began mixed at random, and cells so small can't show whether they would separate. 1 more of this film's cells was dropped for beginning to crystallise. r²SCAN relaxed the cells to zero pressure, though a cube keeps a shear stress, mostly of 1 to 2 GPa, and aged them: it put a vacancy (neutral, and +2) or a proton at each O, or a hydride beside each metal atom, relaxed, undid that and relaxed again, and kept forms that were over 0.04 eV lower with no O–O or metal–metal bond. A wider search can still find lower ones. A sputtered or ALD film isn't made so, and its structure may differ.", "known_errors": "A random sample of defects was repeated, across some tens of amorphous oxides of In or Sn with various other cations. At the same structures, 55 r²SCAN barriers differed in VASP by 0.04 eV (root mean square; 5% of their mean). Against the RPA at the same structures, 227 barriers differed by 14% of their mean in r²SCAN, 8% in HSE06, 7% in DD-PBE0 and 18% in HISS (root mean squares). On average r²SCAN's were 7% lower, and HISS's 7% higher. The following tests are of the same methods in amorphous In–Ga–Zn oxides, and not in this film. At 34 sites r²SCAN's search was repeated with twice the effort and another seed. Of their 50 lowest barriers, 37 stayed within 0.05 eV. The rest moved by a median of 24%, and three several-fold, mostly as the defect began in another form. At the full cutoff and with opposite finite differences, 12 hops' r²SCAN prefactors moved by 0.08 of a decade (root mean square; 20%), but the harmonic approximation itself wasn't tested. Converged again in cells eight times as large, in r²SCAN at the lower cutoff, 61 barriers moved by 0.10 eV (root mean square; 12% of their mean), and most where the defect rearranges the film widely. Nine more had saddles whose filled level lay over r²SCAN's conduction edge or within 0.3 eV of it, and at least four of those ionised. Even with their electrons kept at the defect, the nine fell by 25% on average (17% in HSE06 at those structures), and two by over 75%. ", "lab_check": "Nothing that this method gives for defects in this film has been checked against measurements. Against six measured amorphous oxides with Sn or Mg, HSE06's gaps were on average 31% too narrow, and HISS's and DD-PBE0's 12 and 15% off (root mean squares). What follows is of the same method in oxides of In, Ga and Zn alone. We found no measurement of single hops in a film, or of H⁻'s, so only H⁺'s long-range diffusion was tested. For H⁺ in crystalline In₂O₃, HSE06's diffusivity at 450 °C was 6 times the measured one, within our bar of 30 times, but its activation energy was 44% (0.21 eV) too high, which misses our bar of 25%. In amorphous InGaZnO₄, HSE06's diffusivity (a geometric mean of eight cells) was off from four measured ones by a factor of 12 (from the logarithms' root mean square), within the bar of 30, being about 12 times too low at 100 °C and 19 times too high at 400. Its activation energy was 54% (0.44 eV) over the slope through those four, which misses the bar of 25%, and the other methods' were 46 to 68% over. The search was widened after the first comparison, in which HSE06 had a factor of 14 and 61%. The four are from one study, by way of a later paper's figure, of films rich in H whose ratio we took to be 1:1:1, and don't lie on one line: deuterium's slope up to 200 °C is 0.89 eV, and H's from 300 °C is 1.29. In crystalline ZnO, where we set no bar as measured slopes disagree, HSE06's diffusivity at 300 °C was about 85 times two measured ones, which traps may lower. Models of films' anneals and transistors' drift that were built on like calculations have missed their tests against measurements.", "cell": {"atoms": "Sn22 Zn44 O88", "side_Å": 12.39, "film's_density_g/cm³": 5.98}, "site": "cell 2, site 151, an O that was chosen at random, apart from its cell's others", "charges": [{"charge": "+1", "start": {"hydrogen_is": "a hydroxyl", "hydrogen": [{"nearest_O_Å": 0.996, "next_O_Å": 1.62, "between_those_O_Å": 2.59, "nearest_O's_metals": "Sn at 2.17 Å (6 O), Sn at 2.19 Å (6 O), Zn at 2.32 Å (5 O)", "Bader_charge_e": 0.63}]}, "search": "69 relaxations at neighbouring places, 122 NEBs and 131 saddles, after pooling with another search in this cell", "hops": [{"hop": "the proton moves to another O", "saddles_on_the_way": 1, "H_moves_Å": [1.48], "film's_change": {"furthest_move": "Zn by 0.53 Å", "move_over_0.5_Å": "1 Zn", "bonds_broken": "4 Zn–O", "bonds_made": "1 Zn–O"}, "saddle": {"its_unstable_mode_moves_most": "H", "hydrogen": [{"nearest_O_Å": 1.168, "next_O_Å": 1.29, "between_those_O_Å": 2.35, "nearest_O's_metals": "Zn at 1.99 Å (4 O), Sn at 2.19 Å (6 O), Zn at 2.22 Å (5 O), Zn at 2.33 Å (5 O)", "Bader_charge_e": 0.62}], "atoms_within_3.5_Å_of_the_moving_H_xyz": "H 0.00 0.00 0.00; O 0.16 -1.14 0.22; O 0.41 1.20 0.25; O -0.21 0.05 -2.12; Sn 1.67 -0.11 1.42; Zn 1.35 -1.07 -1.66; Zn -2.17 -1.03 0.14; O 2.74 -0.25 -0.44; O -1.84 -0.80 2.04; Zn -0.91 2.75 0.55; Zn -0.30 -3.01 0.71; Sn 2.15 2.30 -0.31; O 0.61 0.39 3.12; Zn 0.14 1.79 -2.87; O -2.47 -1.61 -1.71", "imaginary_wavenumber_cm⁻¹": 1006}, "end": {"hydrogen_is": "a hydroxyl", "hydrogen": [{"nearest_O_Å": 1.012, "next_O_Å": 1.59, "between_those_O_Å": 2.59, "nearest_O's_metals": "Zn at 1.99 Å (4 O), Zn at 2.17 Å (5 O), Sn at 2.21 Å (6 O)", "Bader_charge_e": 0.63}]}, "end_over_the_start_eV": {"r²SCAN": 0.58, "HSE06": 0.54, "DD-PBE0": 0.53, "HISS": 0.45, "HSE06, relaxed": 0.54}, "barrier_eV": {"r²SCAN": 0.9, "HSE06": 0.89, "DD-PBE0": 0.9, "HISS": 0.9, "HSE06, relaxed": 0.89}, "barrier's_range_across_methods": {"eV": 0.01, "percent_of_their_mean": 1}, "zero-point_change_eV": -0.11, "rates": {"100 °C": {"prefactor_THz": 4000.0, "log10_of_the_rate_per_second": {"r²SCAN": 3.4, "HSE06": 3.5, "DD-PBE0": 3.5, "HISS": 3.5, "HSE06, relaxed": 3.6}, "range_in_decades": 0.1, "H's_rate_over_D's": 4.7}, "250 °C": {"prefactor_THz": 1200.0, "log10_of_the_rate_per_second": {"r²SCAN": 6.4, "HSE06": 6.5, "DD-PBE0": 6.4, "HISS": 6.4, "HSE06, relaxed": 6.5}, "range_in_decades": 0.1, "H's_rate_over_D's": 2.9}, "400 °C": {"prefactor_THz": 710.0, "log10_of_the_rate_per_second": {"r²SCAN": 8.1, "HSE06": 8.2, "DD-PBE0": 8.1, "HISS": 8.1, "HSE06, relaxed": 8.2}, "range_in_decades": 0.1, "H's_rate_over_D's": 2.3}}}, {"hop": "the proton moves to another O", "saddles_on_the_way": 3, "at_the_highest": "a rearrangement on the way", "H_moves_Å": [3.45], "film's_change": {"furthest_move": "Zn by 1.34 Å", "move_over_0.5_Å": "2 Zn and 1 O", "bonds_broken": "3 Zn–O", "bonds_made": "2 Zn–O"}, "saddle": {"its_unstable_mode_moves_most": "Zn", "hydrogen": [{"nearest_O_Å": 0.979, "next_O_Å": 1.99, "between_those_O_Å": 2.73, "nearest_O's_metals": "Zn at 2.01 Å (5 O), Sn at 2.30 Å (5 O), Sn at 2.35 Å (6 O)", "Bader_charge_e": 0.59}], "atoms_within_3.5_Å_of_the_moving_H_xyz": "H 0.00 0.00 0.00; O 0.02 -0.19 -0.96; O 0.42 -1.19 1.54; Zn -1.56 1.04 -1.15; Sn 1.48 -1.85 -0.17; O 2.45 0.01 0.03; O -2.23 0.86 0.69; Sn 1.91 0.91 -1.67; O 0.54 2.35 -1.35; Zn -1.59 0.90 2.53; O 0.06 -2.84 -1.29; Zn -1.73 -2.03 -1.62; O -1.99 -2.39 0.44; Zn 1.00 -0.06 3.01; Sn -1.02 -2.48 2.17", "imaginary_wavenumber_cm⁻¹": 87}, "end": {"hydrogen_is": "a hydroxyl", "hydrogen": [{"nearest_O_Å": 0.996, "next_O_Å": 1.66, "between_those_O_Å": 2.6, "nearest_O's_metals": "Zn at 1.92 Å (4 O), Sn at 2.05 Å (6 O)", "Bader_charge_e": 0.62}]}, "end_over_the_start_eV": {"r²SCAN": 0.47, "HSE06": 0.4, "DD-PBE0": 0.39, "HISS": 0.31, "HSE06, relaxed": 0.4}, "barrier_eV": {"r²SCAN": 0.98, "HSE06": 0.98, "DD-PBE0": 0.99, "HISS": 1.06, "HSE06, relaxed": 0.99}, "barrier's_range_across_methods": {"eV": 0.08, "percent_of_their_mean": 8}, "zero-point_change_eV": -0.03, "rates": {"100 °C": {"prefactor_THz": 53.0, "log10_of_the_rate_per_second": {"r²SCAN": 0.5, "HSE06": 0.5, "DD-PBE0": 0.3, "HISS": -0.6, "HSE06, relaxed": 0.4}, "range_in_decades": 1.1, "H's_rate_over_D's": 0.9}, "250 °C": {"prefactor_THz": 54.0, "log10_of_the_rate_per_second": {"r²SCAN": 4.3, "HSE06": 4.3, "DD-PBE0": 4.2, "HISS": 3.5, "HSE06, relaxed": 4.2}, "range_in_decades": 0.8, "H's_rate_over_D's": 0.9}, "400 °C": {"prefactor_THz": 57.0, "log10_of_the_rate_per_second": {"r²SCAN": 6.4, "HSE06": 6.4, "DD-PBE0": 6.3, "HISS": 5.8, "HSE06, relaxed": 6.3}, "range_in_decades": 0.6, "H's_rate_over_D's": 0.9}}}, {"hop": "the proton moves to another O", "saddles_on_the_way": 3, "H_moves_Å": [2.74], "film's_change": {"furthest_move": "Zn by 1.35 Å", "move_over_0.5_Å": "3 Zn and 3 O", "bonds_broken": "5 Zn–O", "bonds_made": "4 Zn–O"}, "saddle": {"its_unstable_mode_moves_most": "O", "hydrogen": [{"nearest_O_Å": 1.004, "next_O_Å": 1.7, "between_those_O_Å": 2.66, "nearest_O's_metals": "Zn at 1.93 Å (4 O), Sn at 2.28 Å (6 O), Zn at 2.35 Å (4 O), Zn at 2.48 Å (5 O)", "Bader_charge_e": 0.62}], "moving_O's_metals": "Zn at 1.99 Å (5 O), Zn at 2.07 Å (5 O), Sn at 2.12 Å (6 O)", "atoms_within_3.5_Å_of_the_moving_O_xyz": "O 0.00 0.00 0.00; H -1.14 0.36 1.22; Zn -1.32 -1.29 -0.74; Zn -0.78 1.90 -0.20; Sn 1.37 -1.39 0.83; Sn 2.29 0.82 -0.97; O -1.93 0.77 1.67; O 1.02 2.36 -0.81; O 2.50 0.33 0.99; O 0.22 -2.69 -0.32; O 0.44 -1.00 2.63; O -0.36 -1.25 -2.55; O 2.55 -1.34 -1.05; O -3.14 -0.76 -0.25; O -2.28 1.87 -1.48; O -1.84 -2.40 1.41; Zn 1.23 -2.48 -2.09; Zn 0.12 0.41 -3.45", "imaginary_wavenumber_cm⁻¹": 62}, "end": {"hydrogen_is": "a hydroxyl", "hydrogen": [{"nearest_O_Å": 0.982, "next_O_Å": 2.01, "between_those_O_Å": 2.79, "nearest_O's_metals": "Zn at 1.95 Å (4 O), Zn at 2.02 Å (4 O)", "Bader_charge_e": 0.61}]}, "end_over_the_start_eV": {"r²SCAN": 0.88, "HSE06": 0.92, "DD-PBE0": 0.94, "HISS": 1.07, "HSE06, relaxed": 0.91}, "barrier_eV": {"r²SCAN": 1.08, "HSE06": 1.13, "DD-PBE0": 1.15, "HISS": 1.25, "HSE06, relaxed": 1.12}, "barrier's_range_across_methods": {"eV": 0.17, "percent_of_their_mean": 15}, "zero-point_change_eV": -0.06, "rates": {"100 °C": {"prefactor_THz": 1100.0, "log10_of_the_rate_per_second": {"r²SCAN": 0.5, "HSE06": -0.2, "DD-PBE0": -0.5, "HISS": -1.8, "HSE06, relaxed": 0.0}, "range_in_decades": 2.3, "H's_rate_over_D's": 1.1}, "250 °C": {"prefactor_THz": 900.0, "log10_of_the_rate_per_second": {"r²SCAN": 4.6, "HSE06": 4.1, "DD-PBE0": 3.9, "HISS": 2.9, "HSE06, relaxed": 4.2}, "range_in_decades": 1.7, "H's_rate_over_D's": 1.1}, "400 °C": {"prefactor_THz": 820.0, "log10_of_the_rate_per_second": {"r²SCAN": 6.9, "HSE06": 6.5, "DD-PBE0": 6.3, "HISS": 5.6, "HSE06, relaxed": 6.6}, "range_in_decades": 1.3, "H's_rate_over_D's": 1.1}}}]}, {"charge": "−1", "start": {"hydrogen_is": "H on metal", "hydrogen": [{"nearest_O_Å": 2.551, "its_metals": "Zn at 1.66 Å (3 O), Zn at 1.87 Å (5 O)", "Bader_charge_e": -0.47}]}, "search": "22 relaxations at neighbouring places, 15 NEBs and 20 saddles", "ionising": "It can give electrons to the conduction band, as it becomes a hydroxyl. In r²SCAN the lowest such way found has its top 0.88 eV over the start. That is only an upper bound, and has no rate, since the band lies well over its true edge at this k-point.", "hops": [{"hop": "H moves among the metals", "saddles_on_the_way": 2, "H_moves_Å": [3.56], "film's_change": {"furthest_move": "O by 1.15 Å", "move_over_0.5_Å": "5 O, 4 Zn and 1 Sn", "bonds_broken": "3 Sn–O and 3 Zn–O", "bonds_made": "1 Sn–O and 3 Zn–O"}, "saddle": {"its_unstable_mode_moves_most": "H", "hydrogen": [{"nearest_O_Å": 2.369, "its_metals": "Zn at 1.68 Å (4 O)", "Bader_charge_e": -0.46}], "atoms_within_3.5_Å_of_the_moving_H_xyz": "H 0.00 0.00 0.00; Zn 0.25 -1.32 -1.01; Zn 0.00 0.71 2.17; Zn -0.69 1.35 -1.74; O 0.70 2.17 -0.66; O -1.11 -2.13 0.20; O 1.84 0.56 1.70; Sn 2.36 1.14 -0.22; O 2.02 -0.31 -1.77; O -1.04 -0.63 -2.42; O -1.68 -0.36 2.23; Zn -2.62 -0.84 0.66; Zn -0.51 -2.04 2.00; O -0.60 2.55 2.00", "imaginary_wavenumber_cm⁻¹": 180}, "end": {"hydrogen_is": "H on metal", "hydrogen": [{"nearest_O_Å": 2.429, "its_metals": "Zn at 1.70 Å (3 O), Sn at 1.96 Å (4 O), Zn at 2.10 Å (4 O)", "Bader_charge_e": -0.47}]}, "end_over_the_start_eV": {"r²SCAN": -0.31, "HSE06": -0.39, "DD-PBE0": -0.39, "HISS": -0.45, "HSE06, relaxed": -0.36}, "barrier_eV": {"r²SCAN": 0.61, "HSE06": 0.52, "DD-PBE0": 0.51, "HISS": 0.46, "HSE06, relaxed": 0.53}, "barrier's_range_across_methods": {"eV": 0.14, "percent_of_their_mean": 27}, "zero-point_change_eV": 0.0, "rates": {"100 °C": {"prefactor_THz": 2.3, "log10_of_the_rate_per_second": {"r²SCAN": 4.2, "HSE06": 5.4, "DD-PBE0": 5.5, "HISS": 6.1, "HSE06, relaxed": 5.2}, "range_in_decades": 1.9, "H's_rate_over_D's": 1.2}, "250 °C": {"prefactor_THz": 2.3, "log10_of_the_rate_per_second": {"r²SCAN": 6.5, "HSE06": 7.4, "DD-PBE0": 7.5, "HISS": 7.9, "HSE06, relaxed": 7.2}, "range_in_decades": 1.4, "H's_rate_over_D's": 1.2}, "400 °C": {"prefactor_THz": 2.2, "log10_of_the_rate_per_second": {"r²SCAN": 7.8, "HSE06": 8.5, "DD-PBE0": 8.5, "HISS": 8.9, "HSE06, relaxed": 8.3}, "range_in_decades": 1.1, "H's_rate_over_D's": 1.1}}}]}], "note_on_the_runs": "A run of rough relaxations has up to four, with the time of all and the steps of the longest.", "run_times": ["rough r²SCAN relaxations of a search, in our DFT code, 27 runs (155 atoms): 92 to 947 s each on 4 vCPUs (AMD EPYC, Intel Xeon).", "rough r²SCAN bands, with their saddles and descents, in our DFT code, 137 runs (155 atoms): 117 to 11,370 s each on 4 vCPUs (AMD EPYC, AMD EPYC 9755, Intel Xeon).", "r²SCAN saddle search and single point, in our DFT code, 6 runs (155 atoms): 184 to 667 s each on 8 vCPUs (AMD EPYC, AMD EPYC 9755, Intel Xeon).", "a rough r²SCAN saddle and its descents, in our DFT code, 3 runs (155 atoms): 218 to 502 s each on 4 vCPUs (AMD EPYC, Intel Xeon).", "single points in HSE06, DD-PBE0, HISS, with the search for lower states, in our DFT code, 8 runs (155 atoms): 36 to 49 s each on one H100.", "HSE06 saddle search and single point, in our DFT code, 4 runs (155 atoms): 27 to 51 s each on one H100.", "r²SCAN relaxation and single point, in our DFT code, 4 runs (155 atoms): 167 to 520 s each on 8 vCPUs (AMD EPYC, AMD EPYC 9755, Intel Xeon).", "HSE06 relaxation and single point, in our DFT code, 4 runs (155 atoms): 21 to 30 s each on one H100.", "the whole cell's rough r²SCAN force constants, by finite differences, in our DFT code, 8 runs (155 atoms): 146 to 198 s each on one H100.", "single points in r²SCAN, HSE06, DD-PBE0, HISS, with the search for lower states, in our DFT code, 4 runs (155 atoms): 37 to 46 s each on one H100."]}